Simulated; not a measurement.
{"formula": "YTeO4F", "space_group": "C2/m", "property": "spin–orbit splittings at the band edges", "method": {"name": "r²SCAN with spin–orbit coupling", "program": "dft", "known_error": "In our tests on 11 semiconductors with no atom heavier than tellurium, r²SCAN's split-off energies were typically 5% under the measured ones (in Carrier and Wei, arXiv:cond-mat/0403409), while its gaps are usually too narrow, and its spin splittings have had only one test against measurement (Sakano et al., arXiv:1205.3005)."}, "notes": ["The bands, and so the gap, were made self-consistent with spin–orbit coupling, with no atom moved.", "The crystal has an inversion, which with time reversal keeps every level twofold, so no band's spins are split.", "Coordinates of k are in the reciprocal axes of the conventional cell.", "The remaining notes are on the crystal's structure and ground state.", "The gap in r²SCAN is typically 20 to 30% too narrow, by our tests."], "structure": {"cell": {"a": 9.302, "b": 7.248, "c": 6.958, "beta": 106.18}, "sites": [["Y", "4i", 0.202, 0, 0.1125], ["Te", "4i", 0.3494, 0, 0.7083], ["O", "4i", 0.2244, 0, 0.4593], ["O", "4i", 0.4538, 0, 0.2736], ["O", "8j", 0.1942, 0.3149, 0.1386], ["F", "4i", 0.0229, 0, 0.8327]], "relaxed_in": "r²SCAN", "starting_structure": "a calculated one from the Alexandria database"}, "values": {"r²SCAN_gap_without_the_coupling_eV": 3.59, "r²SCAN_gap_with_the_coupling_eV": 3.6, "valence_top_at": "near k = (0.61, 0.36, 0.24)", "conduction_bottom_at": "Γ", "valence_spin_splitting_meV": 0, "valence_spin_splitting_coefficient_α_eV_Å": 0, "conduction_spin_splitting_meV": 0, "conduction_spin_splitting_coefficient_α_eV_Å": 0}, "ground_state": {"method": "r²SCAN", "program": "dft", "energy_above_hull_meV_per_atom": 126, "magnetic_order": "none"}, "notes_on_the_results": {"notes": ["Without the coupling, neither edge is a threefold level that lies clear of the other bands, so no split-off energy is given."]}, "run_times": {"this_property": ["r²SCAN+SOC single point with band energies (14 atoms, 48 k-points, with a search for the band edges over many further k-points): 13 s on 16 vCPUs (AMD EPYC)."]}}